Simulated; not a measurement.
{"material": "amorphous In₇₀Si₃₀ oxide", "family": "amorphous oxide semiconductors", "design": {"base": "In", "second": "Si", "second_percent": 30, "third": null, "third_percent": 0, "fourth": null, "fourth_percent": 0}, "nominal_atomic_percent": {"In": 26.42, "O": 62.26, "Si": 11.32}, "method": "One cell of this glass, which learned potentials quenched from the melt and DFT then relaxed. One cell's values scatter about the glass's. Springs kept the hot anions from pairing. So fast a quench leaves more disorder than a real glass has, and the composition may really crystallise or unmix. VASP then calculated the cells in r²SCAN+rVV10 at one k-point, without spin. A cell counts as relaxed if no force is over 0.15 eV/Å. A learned potential proposes how the ions follow a strain or a field, and directions in which it slides are pinned. That can leave one cell's modulus a fifth too high. The moduli are Voigt's averages, an upper bound. Neighbours are counted within 1.32 times the cation's usual distance to its three nearest anions, and their means are over the cations. The mean bond length averages each kind of bond's median. The formation energy is from the elements' crystals and molecules, whose runs had their own cutoff and k-meshes, with no correction. The electrons' responses are plain r²SCAN's. The spectrum is of independent electrons on a finer mesh, with the empty bands raised by HSE06's shift. Tauc's line is fitted where α is 30,000 to 200,000 per cm, and no gap is given where it ends well below the cells' lowest transitions. The index is at 633 nm, from ε∞ in a finite field, with that spectrum's dispersion.", "check_against_measurements": {"summary": "Against measurements on dense films and bulk glasses of oxides and oxynitrides, this method's mean error, and its root-mean-square error in a change, were: density 1% low and 5% (45 cases); Young's modulus 18% low and 21% (29 cases); index 1% high and 3% (34 cases); dielectric constant κ 3% low and 37% (76 cases); Tauc gap 13% low and 23% (31 cases, and 1 with no value). Over amorphous materials of all sorts, they were 1% high and 2% for 50 bond lengths, and 1% high and 13% for 53 coordination numbers. No formation energy or thermal conductivity was compared.", "properties": {"density": {"bar": "met", "least_change_taken_as_resolved": "12%"}, "Young's modulus": {"bar": "missed, with an error in a change of 21% (23% among films), against a bar of 11% and 64% for predicting no change", "least_change_taken_as_resolved": "26%"}, "refractive index": {"bar": "missed, with an error in a change of 4.1% among films, against a bar of 3.5% and 19% for predicting no change", "least_change_taken_as_resolved": "7%"}, "dielectric constant κ": {"bar": "missed, with an error in a change of 37% (45% among films), against a bar of 15% and 90% for predicting no change", "least_change_taken_as_resolved": "57%"}, "mean bond length": {"bar": "missed, with an error in a change of 2.7% among films, against a bar of 2% and 22% for predicting no change", "least_change_taken_as_resolved": "4%"}, "mean coordination number": {"bar": "missed, with an error in a change of 13% (15% among films), against a bar of 10% and 69% for predicting no change", "least_change_taken_as_resolved": "17%"}}}, "atoms_in_the_cell": {"In": 26, "O": 63, "Si": 12}, "density_g_per_cm3": 5.491, "youngs_modulus_gpa": 91.07, "mean_coordination": 5.158, "mean_bond_length_angstrom": 2.048, "formation_energy_ev_per_atom": -2.191, "bulk_modulus_gpa": 91.107, "shear_modulus_gpa": 34.15, "failures": [], "structure_from_the_learned_potential": {"cubic_cell_side_angstrom": 10.973, "positions_angstrom": {"In": [[6.893, 3.04, 10.829], [2.15, 3.76, 3.741], [3.983, 0.609, 0.113], [4.865, 8.007, 7.229], [7.227, 6.265, 2.029], [10.865, 1.244, 2.385], [3.798, 6.481, 2.034], [7.916, 9.102, 7.163], [1.938, 4.626, 7.65], [10.973, 7.507, 7.217], [9.671, 4.303, 8.445], [5.751, 8.696, 4.033], [7.19, 10.968, 1.324], [0.876, 1.457, 9.876], [9.762, 9.309, 10.166], [1.969, 9.2, 1.125], [10.196, 4.002, 5.031], [2.167, 1.636, 6.435], [1.6, 4.059, 0.047], [5.95, 8.501, 10.395], [3.192, 0.535, 3.725], [5.601, 2.717, 5.018], [1.763, 9.754, 8.52], [9.719, 8.918, 2.397], [1.203, 6.897, 4.063], [5.303, 0.147, 7.193]], "O": [[2.977, 2.418, 10.255], [8.363, 9.353, 0.773], [6.134, 9.397, 8.449], [8.945, 7.399, 6.375], [6.524, 1.954, 6.796], [0.581, 3.546, 9.102], [6.981, 3.186, 3.623], [4.986, 4.445, 5.753], [3.243, 5.685, 4.111], [0.57, 2.304, 0.726], [7.673, 7.628, 3.824], [2.688, 5.34, 9.612], [6.049, 9.494, 6.019], [2.147, 10.515, 10.393], [1.928, 7.688, 8.772], [4.134, 2.777, 3.411], [8.815, 5.453, 4.602], [9.652, 2.913, 3.214], [1.314, 3.417, 5.848], [5.33, 4.94, 1.984], [8.286, 1.302, 5.107], [2.237, 7.762, 2.591], [10.252, 7.768, 4.124], [0.022, 5.487, 7.171], [9.314, 6.888, 1.71], [3.207, 10.815, 1.857], [5.398, 3.475, 9.479], [5.139, 7.064, 5.41], [0.556, 5.019, 3.812], [0.288, 10.208, 1.807], [1.278, 0.726, 8.013], [3.685, 9.385, 4.405], [9.226, 10.91, 3.092], [3.187, 6.088, 6.759], [3.001, 4.181, 1.661], [1.513, 1.808, 3.577], [3.197, 7.515, 0.207], [5.452, 10.126, 0.514], [4.583, 7.294, 9.13], [8.663, 2.791, 9.551], [10.677, 9.226, 8.243], [1.54, 8.154, 5.748], [7.986, 1.88, 1.472], [7.224, 0.801, 10.185], [3.337, 3.028, 7.702], [7.932, 4.335, 1.434], [6.763, 10.586, 3.503], [1.758, 10.796, 5.345], [8.514, 0.715, 7.805], [7.904, 5.419, 8.528], [0.626, 5.568, 0.98], [3.362, 9.552, 7.057], [8.355, 8.082, 9.064], [7.01, 6.723, 10.796], [8.689, 9.794, 5.408], [5.156, 2.352, 1.052], [4.489, 0.979, 8.906], [5.56, 7.63, 2.216], [4.158, 1.163, 5.583], [9.904, 0.427, 10.002], [9.137, 3.105, 6.694], [0.102, 8.059, 0.234], [9.636, 6.067, 10.211]], "Si": [[4.154, 5.745, 5.498], [8.577, 1.172, 9.416], [8.156, 3.11, 2.555], [3.052, 6.919, 9.666], [8.192, 10.853, 4.338], [4.133, 2.604, 9.049], [4.514, 3.527, 1.977], [8.147, 6.536, 9.622], [2.569, 9.423, 5.579], [10.451, 6.564, 0.594], [8.892, 7.038, 4.759], [8.144, 1.817, 6.623]]}}, "structure_relaxed_by_dft": {"cubic_cell_side_angstrom": 10.94, "positions_angstrom": {"In": [[6.885, 3.066, 10.787], [2.143, 3.756, 3.719], [3.98, 0.614, 0.105], [4.877, 7.984, 7.206], [7.228, 6.246, 2.016], [10.823, 1.238, 2.389], [3.795, 6.443, 2.002], [7.9, 9.113, 7.164], [1.915, 4.621, 7.626], [10.895, 7.5, 7.14], [9.641, 4.296, 8.433], [5.731, 8.673, 4.006], [7.165, 0.005, 1.309], [0.87, 1.447, 9.843], [9.717, 9.266, 10.137], [1.963, 9.184, 1.117], [10.168, 4.004, 5.034], [2.161, 1.637, 6.404], [1.595, 4.035, 0.058], [5.789, 8.404, 10.441], [3.195, 0.548, 3.708], [5.611, 2.686, 5.019], [1.742, 9.719, 8.473], [9.679, 8.903, 2.444], [1.215, 6.877, 4.041], [5.281, 0.134, 7.207]], "O": [[2.959, 2.427, 10.234], [8.361, 9.336, 0.803], [6.089, 9.351, 8.479], [8.853, 7.37, 6.36], [6.493, 1.966, 6.848], [0.574, 3.536, 9.07], [6.911, 3.151, 3.541], [5.02, 4.436, 5.71], [3.24, 5.661, 4.085], [0.551, 2.295, 0.732], [7.655, 7.63, 3.779], [2.667, 5.315, 9.6], [6.049, 9.484, 6.006], [2.134, 10.48, 10.348], [1.938, 7.662, 8.731], [4.13, 2.755, 3.408], [8.742, 5.414, 4.571], [9.615, 2.893, 3.239], [1.309, 3.421, 5.825], [5.345, 4.923, 1.954], [8.18, 1.312, 5.11], [2.228, 7.713, 2.539], [10.223, 7.721, 4.159], [10.936, 5.477, 7.123], [9.317, 6.883, 1.714], [3.164, 10.814, 1.84], [5.376, 3.501, 9.463], [5.122, 7.055, 5.375], [0.537, 5.009, 3.782], [0.307, 10.16, 1.88], [1.262, 0.727, 7.976], [3.681, 9.355, 4.371], [9.174, 10.909, 3.085], [3.176, 6.056, 6.725], [3.017, 4.173, 1.66], [1.505, 1.808, 3.575], [3.287, 7.54, 0.169], [5.421, 10.097, 0.534], [4.599, 7.173, 9.059], [8.637, 2.773, 9.519], [10.627, 9.207, 8.196], [1.544, 8.129, 5.727], [8.004, 1.879, 1.434], [7.184, 0.785, 10.148], [3.322, 3.027, 7.672], [7.946, 4.333, 1.412], [6.717, 10.561, 3.489], [1.75, 10.763, 5.323], [8.501, 0.684, 7.789], [7.855, 5.371, 8.53], [0.664, 5.569, 0.983], [3.367, 9.529, 7.033], [8.349, 8.041, 9.019], [6.997, 6.708, 10.783], [8.679, 9.78, 5.393], [5.166, 2.323, 1.046], [4.467, 0.99, 8.899], [5.545, 7.617, 2.163], [4.164, 1.151, 5.579], [9.877, 0.416, 9.996], [9.121, 3.085, 6.692], [0.137, 8.042, 0.201], [9.613, 6.046, 10.188]], "Si": [[4.157, 5.722, 5.474], [8.549, 1.151, 9.402], [8.144, 3.101, 2.531], [3.061, 6.884, 9.614], [8.142, 10.833, 4.33], [4.116, 2.62, 9.026], [4.534, 3.503, 1.979], [8.117, 6.515, 9.598], [2.572, 9.396, 5.555], [10.447, 6.557, 0.591], [8.833, 7.001, 4.748], [8.107, 1.815, 6.637]]}}, "run_times": ["melt and quench on the learned potential PET-MAD-S 1.6, 6 runs (98 to 101 atoms): 1,831 to 4,957 s each on 16 vCPUs (AMD EPYC, Intel Xeon).", "r²SCAN+rVV10 relaxation in VASP, 6 runs (98 to 101 atoms): 508 to 2,440 s each on 16 vCPUs (AMD EPYC, Intel Xeon).", "r²SCAN response to a field in VASP, 4 runs (98 atoms): 1,989 to 2,584 s each on 16 vCPUs (AMD EPYC).", "r²SCAN+rVV10 force constants in VASP, 4 runs (98 atoms): 614 to 1,123 s each on 16 vCPUs (AMD EPYC, Intel Xeon).", "r²SCAN+rVV10 elastic constants in VASP, 6 runs (98 to 101 atoms): 1,049 to 1,414 s each on 16 vCPUs (AMD EPYC, Intel Xeon).", "HSE06 levels in VASP, 4 runs (98 atoms): 179 to 320 s each on 16 vCPUs (AMD EPYC).", "r²SCAN optical spectrum in VASP, 4 runs (98 atoms): 903 to 1,786 s each on 16 vCPUs (AMD EPYC, Intel Xeon)."]}